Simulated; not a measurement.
{"formula": "Ga2O3", "space_group": "C2/m", "property": "surface energy and band edges", "of": {"face": "(2 0 -1)", "termination": "half a plane of Ga, with 2 O at 1.04 Å beneath it as cut"}, "method": {"name": "r²SCAN on a slab, with HSE06 for the band edges that are marked so", "program": "dft", "known_error": "In our tests on ten faces, ionisation energies were on average 0.4 eV off in HSE06 and 0.8 in r²SCAN, and up to 1.1 and 1.7 too low (MgO), and seven faces' affinities 0.3 and 0.4 eV off on average, and up to 0.9 and 1.2; the surface energy is untested."}, "notes": ["The cut leaves half of one plane on each side, and a face that ends in a whole plane can have very different values. The measurements needn't be of this ending.", "The cut breaks 26.8 Ga–O (1.94 to 2.01 Å) bonds per nm², for the two new faces together.", "The slab is bare and stoichiometric. A learned potential (PET-OMat) chose its cut and starting positions, from which r²SCAN relaxed it, with its middle held. A reconstruction may have been missed.", "The remaining notes are on the crystal's structure and ground state.", "The gap in r²SCAN is typically 20 to 30% too narrow, by our tests."], "caution": "Some of these results are doubtful; see the notes after them.", "values": {"surface_energy_J_per_m2": 0.96, "ionisation_energy_eV": 7.62, "electron_affinity_eV": 4.6, "ionisation_energy_hse06_eV": 8.47, "electron_affinity_hse06_eV": 4.29, "gap_at_face_eV": 3.02, "tensile_surface_stress_averaged_over_directions_N_per_m": -0.9, "outer_atoms_move_out_from_slab_middle_A": {"Ga": -1.26}}, "measured": ["The measured electron affinity is 4 eV, on the (100) face, by photoemission spectroscopy, on a single crystal (Mohamed et al., Applied Physics Letters, 2012). In this crystal's measurements the axes have been renamed where needed, so that a, b and c should be those of about 12.21, 3.04 and 5.80 Å. The papers and the calculated cell may name them otherwise.", "A measured value depends on the face, and on how clean and flat the surface was.", "Measured on Ga2O3 (C2/m): electron affinity 4 eV.", "Measured on Ga2O3 (C2/m): electron affinity 4 eV (approximate)."], "structure": {"cell": {"a": 12.257, "b": 3.039, "c": 5.808, "beta": 103.8}, "sites": [["Ga", "4i", 0.0905, 0, 0.2948], ["Ga", "4i", 0.3413, 0, 0.1855], ["O", "4i", 0.1642, 0, 0.6091], ["O", "4i", 0.1733, 0, 0.0635], ["O", "4i", 0.4963, 0, 0.7562]], "relaxed_in": "r²SCAN", "starting_structure": "a measured one from the Crystallography Open Database", "slab": {"atoms": 50, "thickness_A": 23.5, "surface_cell": {"a": 3.04, "b": 7.52, "gamma": 78.3}}}, "ground_state": {"method": "r²SCAN", "program": "dft", "energy_above_hull_meV_per_atom": 0, "magnetic_order": "none"}, "notes_on_the_results": {"notes": ["Relaxing forms new Ga–O bonds of 1.93 Å in place of severed ones.", "It moves Ga atoms by up to 1.4 Å, so the values are of a face that has rearranged, and may no longer end as it was cut.", "The surface stress isn't converged with thickness: a thinner slab gives -1.1 N/m.", "Another cut of this face gives 1.08 J/m²."]}, "run_times": {"this_property": ["The learned potential PET-OMat, screening and relaxations of candidate slabs, 3 runs (at most 128 atoms): from 53 s (1 face) to 5.7 min (15 faces) on 16 vCPUs (AMD EPYC), summing to 7.8 min.", "r²SCAN relaxation in a fixed cell, 8 runs (18 k-points, cell with vacuum): from 14 s (30 atoms, 3 steps) to 91 s (40 atoms, 5 steps) on 16 vCPUs, summing to 6.6 min.", "r²SCAN single point, 9 runs: from 5 s (10 atoms, 140 k-points) to 42 s (30 atoms, 28 k-points, cell with vacuum) on 4 vCPUs, summing to 2.9 min.", "r²SCAN single point, 6 runs (cell with vacuum): from 7 s (30 atoms, 21 k-points) to 21 s (50 atoms, 21 k-points) on 16 vCPUs (AMD EPYC), summing to 78 s.", "r²SCAN single point with band energies, 4 runs (cell with vacuum): from 35 s (40 atoms, 28 k-points, bands at 38 k-points) to 49 s (50 atoms, 21 k-points, bands at 38 k-points) on 16 vCPUs (AMD EPYC), summing to 2.7 min.", "r²SCAN single point with band energies, 2 runs (10 atoms, bands at 1 k-point): 3 s (80 k-points) and 7 s (72 k-points) on 4 vCPUs.", "HSE06 single point with band energies (10 atoms, 72 k-points, bands at 2 k-points): 51 s on 16 vCPUs (Intel Xeon).", "HSE06 single point, 4 runs (30 atoms, cell with vacuum): from 84 s (8 k-points) to 2.5 min (12 k-points) on 16 vCPUs, summing to 7.4 min.", "Together these used 7.3 vCPU-hours.", "These runs were for 4 cuts of its faces together."]}}